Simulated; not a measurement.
{"formula": "CdSnSbAs", "space_group": "R3m", "property": "plasma frequency and Fermi velocity", "method": {"name": "r²SCAN+rVV10", "program": "The DFT code and BoltzTraP2 26.3.1", "known_error": "In our tests on 28 metals, its plasma frequencies missed the measured ones by 13% in the median and were mostly too high, most of all in the magnets Fe and FeSn, at 1.7 and 2.6 times the measured."}, "caution": "Some of these results are doubtful; see the notes after them.", "structure": {"cell": {"a": 4.454, "c": 21.735}, "sites": [["Cd", "3a", 0, 0, 0], ["Sn", "3a", 0, 0, 0.4722], ["Sb", "3a", 0, 0, 0.8637], ["As", "3a", 0, 0, 0.3542]], "relaxed_in": "r²SCAN+rVV10", "starting_structure": "a calculated one from the Alexandria database"}, "values": {"plasma_frequency_eV": null, "rms_fermi_velocity_1e5_m_per_s": null, "resistivity_times_mean_free_path_1e-16_ohm_m2": null}, "ground_state": {"method": "r²SCAN+rVV10", "program": "dft", "energy_above_hull_meV_per_atom": 22, "magnetic_order": "none"}, "notes_on_the_results": {"notes": ["BoltzTraP2 interpolated the bands from 1248 irreducible k-points. The sums over the Fermi surface are at 300 K, without spin–orbit coupling. The plasma frequency is Drude's, unscreened. All electrons are taken to have one mean free path λ, which isn't calculated. Correlations that make electrons heavier are left out. The figures below failed a check, so they are only a guide, and aren't given as values.", "The plasma frequency is 0.32 eV in the ab plane and 0.20 along c, with a root mean square of 0.29. The root-mean-square velocity is 3.03 × 10⁵ m/s. On their own k-mesh, these sums have 0.011 states per eV and atom at the Fermi level.", "The resistivity times λ is 1700 × 10⁻¹⁶ Ω m² in the ab plane and 3500 along c, with a harmonic mean of 2100. A product of over 999 isn't given as a value, since it is only rough, and the k-mesh's noise can make it far too low.", "With under 0.02 states per eV and atom at the Fermi level the sums are unsure, since the k-meshes may miss or misjudge such small pockets of carriers. The valence and conduction bands overlap by next to nothing, if at all, so the number of carriers depends strongly on the temperature.", "The remaining notes are on the crystal's structure and ground state.", "The ground state's bands, in r²SCAN+rVV10, touch or overlap only slightly, and that functional can close a real gap."]}, "run_times": {"this_property": ["r²SCAN+rVV10 single point with band energies, 2 runs (4 atoms, 392 k-points): 17 s (bands at 88 k-points) and 24 s (bands at 169 k-points) on 4 vCPUs (AMD EPYC).", "r²SCAN+rVV10 single point with band energies, 5 runs (4 atoms, 392 k-points): from 11 s (bands at 320 k-points) to 25 s (bands at 1,248 k-points) on 16 vCPUs (AMD EPYC), summing to 77 s.", "BoltzTraP2, band interpolation and Boltzmann transport, 4 runs (4 atoms, 3 bands): from 4 s (88 irreducible k-points) to 9 s (1,248 irreducible k-points) on 4 vCPUs (AMD EPYC), summing to 22 s.", "Together these used 25 vCPU-minutes."]}}